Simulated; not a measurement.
{"formula": "La2Zr2O7", "space_group": "Fd-3m", "property": "relaxed structure and ground state", "method": {"name": "revPBE", "program": "dft", "in_general": "The crystal is relaxed with density functional theory in a plane-wave PAW code, using revPBE, a GGA functional, with spin. DFT starts from a learned potential's guess (PET-MAD or PET-OMat) where that lies near the starting structure, and from the starting structure too where the guess goes far. A few collinear magnetic orders are tried wherever a moment survives, and the relaxation keeps the starting symmetry unless such an order lowers it. All this is at 0 K, for perfectly ordered crystals, without zero-point energy, spin–orbit coupling, a Hubbard U or long-range dispersion forces."}, "values": {"volume_Å3_per_atom": 14.79, "density_g_per_cm3": 5.84, "formation_energy_eV_per_atom": -3.336, "band_gap_eV": 4.06, "least_direct_gap_eV": 4.06, "magnetic_order": "none"}, "structure": {"origin_choice": 2, "cell": {"a": 10.918}, "sites": [["La", "16c", 0, 0, 0], ["Zr", "16d", 0.5, 0.5, 0.5], ["O", "8a", 0.125, 0.125, 0.125], ["O", "48f", 0.4188, 0.125, 0.125]], "relaxed_in": "revPBE", "starting_structure": "a measured one from the Crystallography Open Database", "before_relaxation": {"space_group": "Fd-3m", "origin_choice": 2, "cell": {"a": 10.786}, "sites": [["La", "16c", 0, 0, 0], ["Zr", "16d", 0.5, 0.5, 0.5], ["O", "8a", 0.125, 0.125, 0.125], ["O", "48f", 0.42, 0.125, 0.125]]}}, "measured": ["Measured at an unlisted temperature: a = 10.786 Å (Deiseroth and Müller-Buschbaum, Zeitschrift für anorganische und allgemeine Chemie, 1970; COD 2002248). The relaxed volume is 3.7% larger. In the measured cell, the relaxed fractional coordinates put every atom within 0.02 Å of its measured place."], "notes_on_the_results": {"notes": ["Relaxed La₂Zr₂O₇: space group Fd-3m, 22 atoms in the primitive cell, 14.79 Å³ per atom, 5.84 g/cm³", "Neighbours: La has 8 O (2 at 2.36 and 6 at 2.67 Å, the nearest two 180° apart). Zr has 6 O at 2.12 Å [ZrO₆ octahedron, angles 83 to 97°]. O1 has 4 La at 2.36 Å. O2 has 2 Zr at 2.12 Å (131° apart) and 2 La at 2.67 Å. The shortest La–La distance is 3.86 Å, La–Zr 3.86 Å and Zr–Zr 3.86 Å.", "Formation energy: −3.336 eV per atom, from double hcp La (space group P6_3/mmc), hcp Zr (space group P6_3/mmc) and O₂ molecules.", "Magnetism: no moments survive from a start with parallel spins.", "Band gap (revPBE): 4.06 eV, direct, at Γ."]}, "run_times": {"this_calculation": ["revPBE single point, 2 runs (22 atoms): 6 s (3×3×3 k-mesh, spin-polarised) and 12 s (5×5×5 k-mesh) on 4 vCPUs (AMD EPYC).", "revPBE relaxation (22 atoms, 3×3×3 k-mesh, 5 steps): 8 s on 4 vCPUs (AMD EPYC).", "revPBE single point with band energies, 2 runs (22 atoms, 3×3×3 k-mesh): 5 s (bands at 5 k-points) and 9 s (bands at 20 k-points) on 4 vCPUs (AMD EPYC).", "Together these used 2.7 vCPU-minutes."]}}